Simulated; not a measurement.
{"series": "added N (1/2 for each (1×1) cell), on bare B2 (110) faces of the class: metal", "what_changes": "the material, and with it the slab's cell and thickness", "about": "These values are gathered from the members' own records, and the series may have further members that aren't given here. A pair of members is compared in the methods that have both. The methods disagree on it if two put it in opposite orders, each by more than any stated margin, and it's otherwise too close to tell if one is within that margin. Signs are counted likewise. A percentage is null where the mean size is within the margin. Agreement between methods doesn't show that they're right.", "quantities": [{"quantity": "the mean energy of 1/2 N₂(g) → N(surface), in eV", "methods_and_checks": ["r²SCAN+rVV10, on the lowest structures that a search on learned potentials and DFT's relaxations found. A mean or a change counts from the starting surface. RPBE and rev-vdW-DF2 are single points on the r²SCAN+rVV10 structures and lattice, and of those only rev-vdW-DF2 has dispersion. The cell keeps the untreated lattice, so a modified layer can be strained. Energies have no zero-point, thermal or spin–orbit terms, and none is a barrier. Against measurements, r²SCAN+rVV10 overbound atoms on metals by a mean 12% of their bonds (28% for halogens), where RPBE erred by 5%, and its shifts of levels were off by 38%. Both missed our marks."], "members": [{"member": "bare NiAl(110), at 4.3 per nm²", "note": "Back bonds broken in the cell: 28. Added atoms that lie beneath a neighbour: 1. Atoms other than H, N, O, S and halogens that lie over 1.2 Å from the starting places that they best match: 3 Al (up to 5.0 Å; 2 lifted by over 1.5 Å, and at most 3.2) and 2 Ni (up to 4.7 Å). New bonds among the surface's own atoms: 15 Ni–Ni, 1 Al–Ni and 1 Al–Al.", "r²SCAN+rVV10": -0.37, "RPBE": 0.22, "rev-vdW-DF2": -0.33}, {"member": "bare RuAl(110), at 4.0 per nm²", "note": "The added atoms lie on the surface, and break none of its back bonds. Its own record lists a doubt.", "r²SCAN+rVV10": -0.92, "RPBE": -0.34, "rev-vdW-DF2": -0.78}], "agreement": {"margin": 0.03, "all methods": {"on_each_member's_sign": {"agree": 1, "disagree": 1}, "on_each_pair's_order": {"agree": 1, "disagree": 0}}, "RPBE against r²SCAN+rVV10": {"on_each_member's_sign": {"agree": 1, "disagree": 1}, "on_each_pair's_order": {"agree": 1, "disagree": 0}, "mean_difference": 0.585, "mean_absolute_difference_as_percent_of_the_mean_size": 90.7, "mean_absolute_difference_in_changes_between_members_as_percent_of_their_mean_size": 1.8}, "rev-vdW-DF2 against r²SCAN+rVV10": {"on_each_member's_sign": {"agree": 2, "disagree": 0}, "on_each_pair's_order": {"agree": 1, "disagree": 0}, "mean_difference": 0.09, "mean_absolute_difference_as_percent_of_the_mean_size": 14.0, "mean_absolute_difference_in_changes_between_members_as_percent_of_their_mean_size": 18.2}}}, {"quantity": "the change of the work function, in eV", "methods_and_checks": [{"for": ["bare NiAl(110), at 4.3 per nm²"], "about": "r²SCAN+rVV10, on the lowest structures that a search on learned potentials and DFT's relaxations found. A mean or a change counts from the starting surface. RPBE and rev-vdW-DF2 are single points on the r²SCAN+rVV10 structures and lattice, and of those only rev-vdW-DF2 has dispersion. The cell keeps the untreated lattice, so a modified layer can be strained. Energies have no zero-point, thermal or spin–orbit terms, and none is a barrier. Against measurements, r²SCAN+rVV10 overbound atoms on metals by a mean 12% of their bonds (28% for halogens), where RPBE erred by 5%, and its shifts of levels were off by 38%. Both missed our marks. A rebuilt layer's shift of levels depends on the structure that its search ended in, which all the methods share. In 76 such layers a second search moved it by a mean 22% (0.24 eV) in r²SCAN+rVV10, and by up to 2 eV, with a change of sign. It moved 78 plain overlayers' shifts by a mean 4%, and seven of those by 0.05 to 0.5 eV."}, {"for": ["bare RuAl(110), at 4.0 per nm²"], "about": "r²SCAN+rVV10, on the lowest structures that a search on learned potentials and DFT's relaxations found. A mean or a change counts from the starting surface. RPBE and rev-vdW-DF2 are single points on the r²SCAN+rVV10 structures and lattice, and of those only rev-vdW-DF2 has dispersion. The cell keeps the untreated lattice, so a modified layer can be strained. Energies have no zero-point, thermal or spin–orbit terms, and none is a barrier. Against measurements, r²SCAN+rVV10 overbound atoms on metals by a mean 12% of their bonds (28% for halogens), where RPBE erred by 5%, and its shifts of levels were off by 38%. Both missed our marks."}], "members": [{"member": "bare NiAl(110), at 4.3 per nm²", "r²SCAN+rVV10": -0.41, "RPBE": -0.38, "rev-vdW-DF2": -0.33}, {"member": "bare RuAl(110), at 4.0 per nm²", "note": "Its own record lists a doubt.", "r²SCAN+rVV10": 0.44, "RPBE": 0.44, "rev-vdW-DF2": 0.44}], "agreement": {"margin": 0.03, "all methods": {"on_each_member's_sign": {"agree": 2, "disagree": 0}, "on_each_pair's_order": {"agree": 1, "disagree": 0}}, "RPBE against r²SCAN+rVV10": {"on_each_member's_sign": {"agree": 2, "disagree": 0}, "on_each_pair's_order": {"agree": 1, "disagree": 0}, "mean_difference": 0.015, "mean_absolute_difference_as_percent_of_the_mean_size": 3.5, "mean_absolute_difference_in_changes_between_members_as_percent_of_their_mean_size": 3.5}, "rev-vdW-DF2 against r²SCAN+rVV10": {"on_each_member's_sign": {"agree": 2, "disagree": 0}, "on_each_pair's_order": {"agree": 1, "disagree": 0}, "mean_difference": 0.04, "mean_absolute_difference_as_percent_of_the_mean_size": 9.4, "mean_absolute_difference_in_changes_between_members_as_percent_of_their_mean_size": 9.4}}}]}